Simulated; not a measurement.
{"formula": "ScTiIr", "space_group": "P-62m", "property": "Mössbauer parameters", "of": {"nucleus": "193Ir"}, "method": {"name": "r²SCAN", "program": "dft", "known_error": "These runs use's own PAW data, which differ from the ground state's."}, "notes": ["Spin–orbit coupling is left out, which can move the gradients at and beside Ir. In our tests it moved some heavy elements' by next to nothing, and Bi's in Bi₂Se₃ by over half."], "caution": "The crystal's structure or ground state is in some doubt; see the notes after the results.", "values": {"sites": {"Ir1": {"isomer_shift_mm_per_s": 2.19, "quadrupole_splitting_mm_per_s": -2.67, "Vzz_1e21_V_per_m2": -17.3, "asymmetry": 0, "Vzz_axis": "along c"}, "Ir2": {"isomer_shift_mm_per_s": 2.81, "quadrupole_splitting_mm_per_s": -4.16, "Vzz_1e21_V_per_m2": -27.0, "asymmetry": 0, "Vzz_axis": "along c"}}, "mean_isomer_shift_mm_per_s": 2.6}, "structure": {"cell": {"a": 6.556, "c": 4.37}, "sites": [["Sc", "3f", 0.4233, 0, 0], ["Ti", "3g", 0.7483, 0, 0.5], ["Ir", "1a", 0, 0, 0], ["Ir", "2d", "1/3", "2/3", 0.5]], "relaxed_in": "r²SCAN", "starting_structure": "a calculated one from the Alexandria database"}, "ground_state": {"method": "r²SCAN", "program": "dft", "energy_above_hull_meV_per_atom": 49, "magnetic_order": "none"}, "notes_on_the_results": {"notes": ["The parameters are for atoms at rest. Velocities are for the γ ray of 73 keV. The splitting has the sign of eQVzz, for the ground level's tabulated quadrupole moment Q of +751 mb (Stone, IAEA, INDC(NDS)-0833, 2021). A site's number counts its element's sites in the structure's order.", "By Löwdin's projections in the DFT code, Ir1's d orbitals hold 8.07 electrons, and dxy + dx²−y² − (dxz + dyz)/2 − dz² is +0.12, with z along the axis of Vzz; Ir2's d orbitals hold 8.08 electrons, and dxy + dx²−y² − (dxz + dyz)/2 − dz² is −0.01, with z along the axis of Vzz. These counts move charge from anions to cations, so they compare only between sites with like neighbours, and to about 0.03 electron. A positive imbalance makes Vzz more positive, but uneven p orbitals, which aren't counted, often outweigh it.", "The isomer shift is against Ir metal, from the density at the nucleus by a straight line that is fitted to the measured shifts of 7 sites. So few sites make the known error itself unsure, and five of them are complex ions, which we calculated in salts of our own choice.", "The remaining notes are on the crystal's structure and ground state.", "The crystal lies 49 meV per atom above another structure of this formula, one built by analogy with a form of ScIrGe, in space group Pnma."]}, "run_times": {"this_property": ["r²SCAN single point with electric field gradients (9 atoms, 3,211 k-points): 88 s on 4 vCPUs (Intel Xeon).", "r²SCAN single point with electric field gradients on a coarser k-mesh as a check (9 atoms, 1,500 k-points): 95 s on 4 vCPUs (Intel Xeon).", "r²SCAN single point (9 atoms, 704 k-points): 42 s on 4 vCPUs (Intel Xeon).", "Together these used 15 vCPU-minutes."]}}